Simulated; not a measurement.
{"formula": "CuZn2F8", "space_group": "C2/m", "property": "magnetic moments under pressure", "method": {"name": "r²SCAN, from cells of slightly less and more volume with the shape and atoms relaxed, at 0 K", "program": "dft", "known_error": "In our tests of r²SCAN on three strongly magnetic metals, the net moment's fall with pressure was within 12% of the measured one in two of them, but three times too small in YFe₂, and in 29 crystals whose d ln m/d ln V was 1 or more, another meta-GGA found no magnetic order in half, and typically differed by a factor of two in the rest."}, "notes": ["The remaining notes are on the crystal's structure and ground state.", "Without a U, r²SCAN can turn an insulating oxide or halide with moments into a metal.", "r²SCAN can give a metal moments that are too large, or that the real one lacks, and can choose the wrong order."], "caution": "The crystal's structure or ground state is in some doubt; see the notes after the results.", "structure": {"cell": {"a": 8.801, "b": 6.475, "c": 4.318, "beta": 90.92}, "sites": [["Cu", "2a", 0, 0, 0], ["Zn", "4i", 0.3754, 0, 0.7455], ["F", "4i", 0.1607, 0, 0.7293], ["F", "4i", 0.4034, 0, 0.26], ["F", "8j", 0.1077, 0.203, 0.2173]], "relaxed_in": "r²SCAN", "starting_structure": "a calculated one from the Alexandria database"}, "values": {"log_moment_slope_with_log_volume": 0.56, "hydrostatic_bulk_modulus_GPa": 72.5}, "ground_state": {"method": "r²SCAN", "program": "dft", "energy_above_hull_meV_per_atom": 71, "magnetic_order": "ferromagnetic", "kind_of_order_is_decided_in_this_method": false}, "notes_on_the_results": {"notes": ["With 2% less and more volume (steps of 0.02 in ln V), and the shape and atoms relaxed, in the same magnetic order, the pressure changes by +1.53 and −1.37 GPa, which is a bulk modulus of 72.5 GPa. Each 1% of volume changes a by 0.37%, b by 0.16% and c by 0.46%, and the angles too.", "The integral of the spin density's size, which is 0.17 μB per atom, changes by −1.20% when squeezed and by +1.02% when stretched, so d ln m/d ln V is 0.56. The net moment doesn't change.", "The remaining notes are on the crystal's structure and ground state.", "The magnetic order is undecided, since the lowest states are too close to rank with confidence.", "The ground state's Fermi level lies about 0.4 eV below a gap of about 0.7 eV, with 1 hole between them for every 11 atoms."]}, "run_times": {"this_property": ["r²SCAN relaxation in a fixed cell, 7 runs (11 atoms, 720 k-points, spin-polarised): from 25 s (2 steps) to 57 s (4 steps) on 16 vCPUs (AMD EPYC), summing to 5.0 min."]}}